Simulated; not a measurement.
{"material": "amorphous As₃₆Ge₅Se₅₉", "family": "infrared chalcogenide glasses", "design": {"base": "Se", "second": "Ge", "second_percent": 5, "third": "As", "third_percent": 36, "fourth": null, "fourth_percent": 0}, "nominal_atomic_percent": {"As": 36.0, "Ge": 5.0, "Se": 59.0}, "method": "One cell of this glass, which learned potentials quenched from the melt and DFT then relaxed. One cell's values scatter about the glass's. The melts were cooled under a load, which was chosen to bring six trial glasses near their measured densities. So fast a quench leaves more disorder than a real glass has, and the composition may really crystallise or unmix. VASP then calculated the cells in r²SCAN+rVV10 at one k-point, without spin. A cell counts as relaxed if no force is over 0.15 eV/Å. A learned potential proposes how the ions follow a strain or a field, and directions in which it slides are pinned. That can leave one cell's modulus a fifth too high. The moduli are Voigt's averages, an upper bound. Neighbours are counted within 0.4 Å of the sum of their covalent radii but not across four-membered rings, and their means are over the atoms. The mean bond length averages each kind of bond's median. The formation energy is from the elements' crystals and molecules, whose runs had their own cutoff and k-meshes, with no correction. The electrons' responses are plain r²SCAN's. The spectrum is of independent electrons on a finer mesh, with the empty bands raised by HSE06's shift. Tauc's line is fitted where α is 100,000 to 400,000 per cm. The index is at 1550 nm, from that spectrum alone. The index leaves out the defects' absorption, below the Tauc gap or under 0.25 eV in r²SCAN. A nearly gapless cell's index can be a fifth from the others'.", "check_against_measurements": {"summary": "Against measurements on chalcogenide films and glasses, this method's mean error, and its root-mean-square error in a change, were: density 3% low and 4% (32 cases, and 1 with no value); Young's modulus 14% low and 20% (32 cases); index 7% high and 11% (18 cases); dielectric constant κ 4% high and 24% (8 cases, and 2 with no value); Tauc gap 22% low and 29% (27 cases). Over amorphous materials of all sorts, they were 1% high and 2% for 50 bond lengths, and 1% high and 13% for 53 coordination numbers. Between like materials the Tauc gap did no better than predicting no change. There were too few cases to judge dielectric constant κ. No formation energy or thermal conductivity was compared.", "properties": {"density": {"bar": "met", "least_change_taken_as_resolved": "10%"}, "Young's modulus": {"bar": "missed, with an error in a change of 20%, against a bar of 13% and 44% for predicting no change", "least_change_taken_as_resolved": "22%"}, "refractive index": {"bar": "missed, with an error in a change of 11%, against a bar of 3.5% and 22% for predicting no change", "least_change_taken_as_resolved": "13%"}, "mean bond length": {"bar": "missed, with an error in a change of 2.7% among films, against a bar of 2% and 22% for predicting no change", "least_change_taken_as_resolved": "4%"}, "mean coordination number": {"bar": "missed, with an error in a change of 13% (15% among films), against a bar of 10% and 69% for predicting no change", "least_change_taken_as_resolved": "17%"}}, "failed": {"Tauc gap, between like materials": "an error in a change of 29%, against a bar of 9% and 24% for predicting no change"}}, "atoms_in_the_cell": {"As": 36, "Ge": 5, "Se": 59}, "density_g_per_cm3": 4.391, "youngs_modulus_gpa": 13.132, "mean_coordination": 2.46, "mean_bond_length_angstrom": 2.425, "formation_energy_ev_per_atom": -0.061, "static_dielectric_constant": 11.15, "refractive_index": 2.813, "tauc_gap_ev": 1.5, "bulk_modulus_gpa": 11.834, "shear_modulus_gpa": 4.993, "electronic_dielectric_constant": 7.496, "hse06_gap_between_levels_at_gamma_ev": 1.275, "failures": [], "structure_from_the_learned_potential": {"cubic_cell_side_angstrom": 14.355, "positions_angstrom": {"As": [[10.466, 1.28, 0.462], [14.077, 7.493, 9.036], [7.184, 7.93, 5.531], [4.897, 12.192, 11.345], [7.779, 8.837, 13.011], [3.827, 1.97, 8.674], [7.691, 13.487, 12.965], [1.624, 11.614, 10.738], [8.806, 1.609, 10.571], [7.374, 8.168, 2.099], [1.99, 13.128, 14.017], [1.09, 12.635, 6.222], [3.282, 8.659, 9.466], [5.013, 2.986, 1.305], [12.527, 12.965, 1.16], [12.224, 12.121, 5.054], [13.573, 5.063, 4.699], [1.838, 1.828, 6.194], [7.931, 2.605, 7.106], [12.917, 8.216, 1.738], [13.968, 1.778, 13.825], [0.884, 4.656, 1.275], [5.925, 2.652, 11.479], [2.196, 4.215, 13.487], [7.235, 6.9, 8.931], [10.422, 10.123, 11.205], [4.884, 7.4, 13.949], [9.585, 7.346, 8.261], [11.993, 4.627, 0.496], [3.643, 4.106, 3.072], [12.447, 10.635, 9.845], [0.24, 12.033, 2.211], [12.773, 7.415, 12.394], [7.725, 10.539, 7.535], [1.032, 7.519, 6.813], [0.103, 9.361, 5.157]], "Ge": [[12.117, 5.013, 7.497], [6.826, 1.31, 3.968], [6.069, 10.767, 4.521], [10.591, 12.412, 8.018], [7.707, 12.447, 2.43]], "Se": [[2.015, 10.784, 4.925], [5.172, 8.571, 4.349], [10.186, 7.791, 10.579], [11.778, 1.908, 12.832], [2.036, 10.513, 8.611], [14.32, 7.411, 14.282], [9.985, 3.534, 1.242], [3.077, 13.538, 10.51], [3.885, 3.053, 6.498], [9.105, 7.933, 0.458], [3.396, 2.197, 14.066], [14.251, 13.875, 13.012], [1.519, 7.413, 10.601], [8.47, 12.285, 9.065], [1.722, 13.882, 1.931], [6.829, 0.602, 6.238], [13.796, 5.142, 9.161], [6.52, 6.905, 12.243], [11.455, 10.194, 7.687], [12.258, 6.773, 5.894], [6.468, 6.048, 6.798], [5.813, 9.647, 14.21], [2.98, 14.023, 5.818], [9.978, 4.987, 8.517], [6.566, 0.819, 10.003], [10.491, 13.546, 5.962], [1.401, 1.815, 8.564], [5.337, 12.193, 2.789], [0.625, 3.135, 12.052], [12.162, 13.047, 9.682], [9.254, 3.215, 5.161], [11.596, 6.256, 2.268], [5.722, 11.598, 6.713], [7.962, 3.844, 10.865], [13.934, 13.798, 4.676], [2.831, 6.006, 1.826], [8.677, 0.196, 2.956], [11.332, 11.65, 2.883], [1.347, 5.394, 5.826], [12.46, 0.803, 2.055], [3.333, 7.575, 7.31], [12.637, 3.221, 6.053], [5.95, 6.306, 1.472], [11.83, 9.561, 13.084], [9.785, 1.629, 8.305], [3.313, 10.486, 12.092], [4.263, 3.846, 10.076], [11.122, 5.721, 12.901], [4.816, 1.026, 2.724], [6.609, 9.203, 9.233], [8.598, 11.912, 0.301], [7.865, 1.336, 13.71], [7.305, 3.63, 3.922], [0.526, 8.002, 3.224], [1.156, 10.946, 0.207], [8.403, 10.788, 4.01], [5.311, 13.392, 13.374], [8.521, 6.895, 3.829], [1.559, 2.934, 2.85]]}}, "structure_relaxed_by_dft": {"cubic_cell_side_angstrom": 14.292, "positions_angstrom": {"As": [[10.49, 1.255, 0.439], [14.096, 7.456, 8.984], [7.181, 7.861, 5.47], [4.891, 12.116, 11.281], [7.595, 8.818, 12.875], [3.879, 2.118, 8.658], [7.587, 13.432, 12.905], [1.584, 11.645, 10.566], [8.811, 1.663, 10.638], [7.226, 8.097, 2.017], [1.989, 12.947, 13.947], [1.139, 12.502, 6.167], [3.305, 8.62, 9.519], [5.014, 2.953, 1.403], [12.429, 12.95, 1.126], [12.219, 12.111, 5.033], [13.594, 5.09, 4.612], [1.956, 1.738, 6.109], [7.96, 2.55, 7.1], [12.821, 8.134, 1.789], [13.995, 1.681, 13.674], [0.764, 4.555, 1.193], [5.914, 2.848, 11.472], [2.176, 4.161, 13.391], [7.254, 6.866, 8.932], [10.346, 10.138, 11.183], [4.663, 7.42, 13.839], [9.593, 7.318, 8.256], [11.909, 4.554, 0.476], [3.598, 4.141, 3.076], [12.405, 10.625, 9.875], [0.186, 11.981, 2.221], [12.701, 7.471, 12.358], [7.69, 10.523, 7.517], [1.168, 7.458, 6.792], [0.193, 9.282, 5.197]], "Ge": [[12.124, 4.969, 7.446], [6.752, 1.268, 4.022], [5.987, 10.699, 4.527], [10.555, 12.434, 8.0], [7.586, 12.383, 2.415]], "Se": [[2.088, 10.695, 4.82], [5.142, 8.472, 4.313], [10.143, 7.778, 10.591], [11.79, 1.998, 12.75], [2.011, 10.361, 8.505], [14.221, 7.375, 14.248], [9.868, 3.496, 1.186], [3.139, 13.47, 10.287], [4.003, 2.971, 6.381], [8.926, 7.827, 0.338], [3.415, 2.182, 14.034], [14.142, 13.685, 12.938], [1.544, 7.35, 10.624], [8.396, 12.295, 9.01], [1.706, 13.801, 1.893], [6.927, 0.479, 6.259], [13.809, 5.117, 9.14], [6.198, 6.935, 12.042], [11.463, 10.236, 7.672], [12.298, 6.776, 5.9], [6.513, 5.995, 6.797], [5.667, 9.631, 14.134], [3.091, 13.841, 5.974], [10.003, 4.963, 8.523], [6.537, 1.011, 9.975], [10.505, 13.543, 5.921], [1.445, 1.942, 8.459], [5.219, 12.122, 2.808], [0.827, 2.877, 11.879], [12.083, 13.039, 9.736], [9.26, 3.202, 5.154], [11.471, 6.188, 2.257], [5.608, 11.469, 6.746], [8.041, 3.936, 10.957], [13.979, 13.763, 4.631], [2.693, 5.942, 1.724], [8.538, 0.205, 2.837], [11.245, 11.668, 2.882], [1.426, 5.34, 5.795], [12.401, 0.879, 2.044], [3.452, 7.491, 7.367], [12.643, 3.208, 5.966], [5.798, 6.236, 1.35], [11.707, 9.589, 13.113], [9.812, 1.632, 8.356], [3.19, 10.493, 11.992], [4.274, 4.044, 9.994], [11.097, 5.729, 12.812], [4.667, 1.05, 2.878], [6.648, 9.175, 9.257], [8.449, 11.799, 0.28], [7.795, 1.354, 13.608], [7.25, 3.586, 3.981], [0.489, 7.834, 3.298], [1.105, 10.812, 0.246], [8.32, 10.762, 4.028], [5.21, 13.319, 13.314], [8.413, 6.801, 3.699], [1.501, 2.942, 2.868]]}}, "run_times": ["melt and quench on a learned NEP in LAMMPS, and an anneal on PET-MAD-S 1.6, 6 runs (100 atoms): 902 to 1,529 s each on 4 vCPUs (AMD EPYC).", "r²SCAN+rVV10 relaxation in VASP, 6 runs (100 atoms): 300 to 1,027 s each on 16 vCPUs (AMD EPYC, Intel Xeon).", "r²SCAN response to a field in VASP, 4 runs (100 atoms): 1,393 to 4,289 s each on 16 vCPUs (AMD EPYC).", "r²SCAN+rVV10 elastic constants in VASP, 6 runs (100 atoms): 571 to 1,247 s each on 16 vCPUs (AMD EPYC, Intel Xeon).", "HSE06 levels in VASP, 4 runs (100 atoms): 153 to 244 s each on 16 vCPUs (AMD EPYC, Intel Xeon).", "r²SCAN optical spectrum in VASP, 4 runs (100 atoms): 407 to 976 s each on 16 vCPUs (AMD EPYC, Intel Xeon).", "r²SCAN+rVV10 force constants in VASP, 3 runs (100 atoms): 370 to 623 s each on 16 vCPUs (AMD EPYC)."]}